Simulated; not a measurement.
{"formula": "CuInGeSe4", "space_group": "I-4", "property": "point defect", "of": {"defect": "N on Se's site"}, "method": {"name": "DD-RSH-CAM supercell at one k-point, with the atoms held where r²SCAN+rVV10 left them after a search in PBEsol, and corrected for its size", "program": "VASP 6.6.1, with our DFT code for the band gap and the permittivities, and pydefect 0.10.1 for the correction", "known_error": "Four deep acceptors' levels were 0.4 to 1.2 eV deeper than measured."}, "notes": ["Charges from +1 to −1 were calculated, in a supercell of 56 atoms whose images lie 11.5 Å apart. There, at one mean-value k-point, away from Γ, VASP relaxed nine defect structures with PBEsol, and then, with r²SCAN+rVV10, the best at each charge that the defect held. A relaxation stops, often at its first step in the second functional, once it is predicted to gain under 4 meV more in the first or 8 meV in the second, and that gain is counted. One that runs out of steps may have up to 50 meV left. The size correction (after Kumagai and Oba) uses a static permittivity of 10.7 to 11.8 by axis.", "Only the nearest neighbours are listed, so longer bonds may be left out.", "The remaining notes are on the crystal's structure and ground state.", "r²SCAN+rVV10 puts Cu's and Ag's filled d levels too high, so such a compound's gap is typically 0.6 to 1.1 eV too narrow, and can close."], "caution": "Some of these results are doubtful; see the notes after them.", "values": {"host_band_gap_eV": 2.19, "stable_charges": [0, -1], "transition_levels": [{"charges": "0/-1", "above_valence_band_eV": 1.5, "below_conduction_band_eV": 0.7}]}, "structure": {"cell": {"a": 5.744, "c": 10.655}, "sites": [["Cu", "2a", 0, 0, 0], ["In", "2b", 0, 0, 0.5], ["Ge", "2c", 0, 0.5, 0.25], ["Se", "8g", 0.2372, 0.232, 0.137]], "relaxed_in": "r²SCAN+rVV10", "starting_structure": "a calculated one from the Materials Project"}, "ground_state": {"method": "r²SCAN+rVV10", "program": "our DFT code", "energy_above_hull_meV_per_atom": 0, "magnetic_order": "none"}, "notes_on_the_results": {"notes": ["VASP then ran DD-RSH-CAM on three of the defect's structures and on the perfect cell, with the atoms held. Those are the states that were stable in r²SCAN or might become so, and the hybrid hasn't tested any other charge. The valence-band top is the perfect cell's highest level, moved by r²SCAN's step from its k-point to the true top, and the gap of 2.2 eV is DD-RSH-CAM's by our DFT code. DD-RSH-CAM's share of exact exchange falls from 100% at short range to 12% at long range, which is the inverse of the crystal's electronic permittivity, and is half way between at 0.4 Å. In our tests DD-RSH-CAM gives Cu₂O its measured gap, but makes those of CuCl, CuBr and CuI 0.5 to 0.8 eV too wide.", "As the Fermi level rises through the gap, the defect's charge goes from 0 to −1. (0/−1) lies 1.50 eV above the valence-band top and 0.70 eV below the conduction-band bottom. No positive state was found to be stable in the gap.", "Counting from the valence-band top, the study from r²SCAN+rVV10's energies, in HSE06's gap of 1.7 eV, has (0/−1) at 0.69 eV. That puts (0/−1) 1.05 eV below HSE06's conduction-band bottom.", "At a charge of −1, it has 1 Ge at 1.80 Å, 1 Cu at 1.92 Å and 1 In at 2.09 Å, where Se had 1 Ge at 2.38 Å, 1 Cu at 2.40 Å and 1 In at 2.60 Å, and lies 0.5 Å off the site. At a charge of 0, with one unpaired electron and 88% of the atoms' spin on one Cu, it has 1 Ge at 1.84 Å, 1 Cu at 1.88 Å and 1 In at 2.13 Å, where Se had 1 Ge at 2.38 Å, 1 Cu at 2.40 Å and 1 In at 2.60 Å, and lies 0.6 Å off the site.", "At a charge of −1, DD-RSH-CAM leaves a force of 1.3 eV/Å, net of any in the perfect cell, on an atom, so that state might gain up to some tenths of an eV by relaxing.", "At a charge of +1 at least one starting structure didn't settle, or rearranged the whole cell, and is left out.", "Another form of this crystal is 2 meV per atom lower, so this one may be unstable to a distortion that this supercell can't hold."]}, "run_times": {"this_property": ["Our DFT code, r²SCAN DFPT permittivity and Born charges with their ground state (7 atoms, 128 k-points, 9×9×9 k-mesh for the density and further k-points of its own for the field's response): 85 s on 16 vCPUs (AMD EPYC).", "Our DFT code, RPA@r²SCAN dielectric matrix at one q-point with its ground state (7 atoms, 4 k-points, 733 empty bands, 150 eV screening cutoff): 20 s on 16 vCPUs (Intel Xeon).", "Our DFT code, DD-RSH-CAM single point (7 atoms, 5×5×5 k-mesh): 65 s on 16 vCPUs (AMD EPYC).", "Our DFT code, DD-RSH-CAM's screened stand-in single point with band energies (7 atoms, 5×5×5 k-mesh, bands at 2 k-points): 99 s on 16 vCPUs (AMD EPYC).", "Our DFT code, r²SCAN single point, 2 runs (7 atoms): 8 s (4×4×4 k-mesh) and 12 s (245 k-points) on 4 vCPUs (AMD EPYC).", "Our DFT code, r²SCAN single point with band energies, 3 runs (7 atoms): from 7 s (4×4×4 k-mesh, bands at 3 k-points) to 14 s (4×4×4 k-mesh, bands at 62 k-points) on 4 vCPUs (AMD EPYC), summing to 28 s.", "Our DFT code, HSE06 single point with band energies (7 atoms, 5×5×5 k-mesh, bands at 2 k-points): 84 s on 16 vCPUs (AMD EPYC).", "Our DFT code, r²SCAN DFPT Γ-point phonons, permittivity and Born charges with their ground state (7 atoms, 128 k-points, 9×9×9 k-mesh for the density and further k-points of its own for the field's response): 6.8 min on 4 vCPUs (Intel Xeon 6975P-C).", "pydefect, finite-size charge corrections, 15 runs: 2 to 3 s each on 4 vCPUs (AMD EPYC), summing to 32 s.", "Its runs, timed or not, include those on the perfect crystal, and the semilocal search for the defect's structures."]}}